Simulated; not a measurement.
{"formula": "EuZn2Si2", "space_group": "I4/mmm", "property": "Bader charges", "method": {"name": "r²SCAN, with Bader's analysis of the density", "program": "our DFT code", "known_error": "In our tests on over 100 crystals, our DFT code's and VASP's mean charges of an element differed by 0.01 e in the median, and by about 0.3 e at most, in perchlorates, where our DFT code's match a calculation with all the electrons."}, "notes": ["A Bader charge is not an oxidation state: in a salt it's usually smaller, and in an alloy it also counts how the atoms share the space.", "Our own script averages the atoms' charges, and gives any maximum of the density on a bond between two like atoms of a non-metal or metalloid to those atoms.", "Electrons between the atoms, as in an electride, count as an atom's unless the density has a maximum there.", "The remaining notes are on the crystal's structure and ground state.", "r²SCAN puts Eu's filled 4f levels too high, which narrows the gap of a compound of divalent Eu or closes it, and its volume can be 5% too small.", "r²SCAN can choose the wrong magnetic order in a metal."], "caution": "The crystal's structure or ground state is in some doubt; see the notes after the results.", "values": {"mean_charges_e": {"Eu": 1.31, "Zn": 0.05, "Si": -0.7}, "mean_basin_volumes_Å3": {"Eu": 19.2, "Zn": 15.2, "Si": 20.6}}, "structure": {"cell": {"a": 4.236, "c": 10.128}, "sites": [["Eu", "2a", 0, 0, 0], ["Zn", "4d", 0, 0.5, 0.25], ["Si", "4e", 0, 0, 0.3835]], "relaxed_in": "r²SCAN", "starting_structure": "a calculated one from the Materials Project"}, "ground_state": {"method": "r²SCAN", "program": "our DFT code", "energy_above_hull_meV_per_atom": 0, "magnetic_order": "ferromagnetic"}, "notes_on_the_results": {"notes": ["The remaining notes are on the crystal's structure and ground state.", "Learned potentials relaxed some other structures of this formula and put them higher, and DFT didn't calculate them, so one may still be lower."]}, "run_times": {"this_property": ["Our DFT code, r²SCAN single point with Bader charges (5 atoms, 1,152 k-points, spin-polarised): 38 s on 4 vCPUs (AMD EPYC)."]}}